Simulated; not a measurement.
{"material": "amorphous SiO₂/largely crystalline HfO₂ with an oxide layer of 75% Ba and 25% Rb", "family": "dipole layers between amorphous silica and largely crystalline hafnia", "design": {"dopant": "Ba", "codopant": "Rb", "share": 25}, "added_cations_1e14_per_cm2": {"Ba": 5.44, "Rb": 1.81}, "method": "Learned potentials made this structure. NEP89 quenched the two films, and PET-MAD relaxed them, and then, with every mass set to 25 u, melted the middle of the stack at 5000 K, held it at 3200 K for 4.5 ps, cooled it to 1400 K in 9 ps and then to 100 K, and relaxed it. r²SCAN at 500 eV (PAW, Γ point, dipole correction) then relaxed it for up to 12 steps, towards 0.12 eV/Å. Atoms tagged 0 stayed where the potentials put them, and those tagged 2 moved as one body. The undoped stacks' and crystalline oxides' values were calculated beforehand in the DFT code, with the same PAW files. A threshold shift is the vacuum step of a blank, which is the same stack with a layer of HfO₂, less this stack's.", "check_against_measurements": "This method missed its check: for six elements, differences between mean shifts were 0.32 V off, where 0.25 was allowed and predicting no change gives 0.44. That supports a large change's direction, and not its size. The other quantities are unchecked. No measured shift was compared for Ba. No measured shift was compared for Rb.", "limits": "There is no silicon channel, gate metal or fixed charge, and the layer was put at the interface by hand. The potentials have no explicit long-range electrostatics. PET-MAD's energies favour large dipoles more than r²SCAN's do, so it probably exaggerates differences between layers. The slab's free faces can set its gap. The melt's height is fixed by an assumed volume for each oxide, which the added thickness mostly repeats.", "note": "This is one small glass. Its step scatters from glass to glass by 0.6 to 1.2 V, depending on the layer, so only the mean of many is a prediction. A state's shares are as the DFT code divides it among the atoms, and another division would give other shares.", "zero_of_the_shifts": "The blank only adds HfO₂ to HfO₂, which should shift nothing, yet its vacuum step lies 0.26 ± 0.05 V from that of the stack with no layer, for an unknown cause. So the zero of these shifts is unsure by about that much, and those from the blank were mostly more negative than the measured ones.", "threshold_shift_of_all_cells_V": {"mean": -1.419, "standard_error": 0.091, "cells": 123, "mean_from_the_stack_with_no_layer": -1.155}, "r2SCAN": {"vacuum_step_hafnia_less_silica_eV": 1.806, "slab_gap_eV": 2.846, "highest_filled_state_shares": {"Si": 0.0, "O": 0.95, "Hf": 0.04, "Rb": 0.0, "Ba": 0.0}, "lowest_empty_state_shares": {"Si": 0.25, "O": 0.71, "Hf": 0.0, "Rb": 0.03, "Ba": 0.01}, "threshold_shift_V": -3.948, "largest_force_left_eV_per_angstrom": 0.099, "dopants": {"Ba": {"effective_coordination_number": 5.06, "oxygen_bond_angstrom": 2.695, "share_of_its_oxygens_on_Si": 0.52, "share_of_its_oxygens_on_Hf": 0.48}, "Rb": {"effective_coordination_number": 6.36, "oxygen_bond_angstrom": 2.893, "share_of_its_oxygens_on_Si": 0.87, "share_of_its_oxygens_on_Hf": 0.13}}, "Si_O_Si_bridges": 44, "oxygens_on_one_Si": 8, "O_O_bonds": 0}, "structure_from_the_learned_potentials": {"cell_angstrom": [10.5, 10.5, 30.0], "elements": "Si Si O O O Si O Si Si O O Si O O Si O O O O O O Si O O Si Si Si Si O O O Si O O O O Si O Si O O O O O Si O O O Si O O Si O Si O O Si O O O Si O Si O O O O O Si O Si O Hf O Hf O O O O O O O O O Hf Hf Hf Hf O O O O O O O Hf Hf Hf O O O O O Hf Hf O O O O Hf O Hf O O O Hf O Hf Hf O Hf O O Hf O O O O Hf Hf Hf O Hf O O O O O Hf O Hf O O O Rb Rb O Ba Ba O O Ba Ba Ba O O O O Ba", "tags": "110100111011100001001011010000100110001000000011011111000101111100111011111111111121212121222112112221222221222212122122121212212121112121111222111111111111111", "positions_angstrom": [[10.335, 5.922, 12.196], [5.728, 7.556, 9.711], [6.332, 1.3, 5.381], [3.285, 6.228, 12.798], [5.314, 8.679, 8.588], [4.929, 1.329, 6.235], [2.55, 8.96, 11.187], [8.341, 4.615, 10.65], [0.986, 8.837, 11.71], [9.841, 3.925, 7.108], [9.688, 5.553, 10.705], [9.204, 2.405, 12.77], [3.172, 3.582, 12.214], [1.359, 10.039, 5.628], [8.41, 9.022, 7.575], [3.289, 8.158, 5.808], [5.456, 6.79, 6.604], [8.415, 3.425, 11.725], [3.045, 9.826, 7.82], [9.927, 9.384, 7.146], [4.564, 6.552, 10.16], [8.284, 3.799, 7.57], [1.823, 0.923, 10.355], [9.773, 2.735, 14.2], [10.483, 0.13, 6.273], [7.026, 8.816, 12.279], [7.74, 1.018, 6.155], [6.879, 6.454, 7.299], [4.402, 2.863, 6.315], [0.426, 1.409, 7.143], [0.06, 2.171, 11.808], [3.821, 6.833, 6.587], [3.861, 0.31, 5.544], [5.904, 1.804, 14.436], [7.85, 0.177, 15.347], [8.003, 7.577, 6.97], [0.567, 2.962, 7.534], [3.082, 6.84, 8.065], [0.427, 1.731, 10.296], [7.867, 2.301, 7.142], [8.279, 9.181, 9.167], [9.19, 0.723, 5.402], [6.716, 6.516, 8.918], [3.444, 5.372, 5.96], [4.472, 10.071, 8.594], [1.948, 3.514, 6.96], [8.008, 1.29, 12.874], [4.275, 0.109, 10.081], [2.856, 9.693, 6.19], [9.094, 5.884, 13.252], [7.18, 5.524, 11.377], [3.453, 5.783, 9.304], [6.136, 8.4, 11.005], [7.428, 5.859, 13.023], [8.104, 3.951, 9.161], [0.556, 2.949, 9.152], [3.469, 4.04, 6.91], [0.106, 8.913, 10.313], [7.447, 10.14, 6.937], [6.328, 9.915, 13.227], [7.032, 0.704, 14.116], [3.538, 0.577, 12.516], [2.556, 5.038, 12.059], [0.539, 7.368, 12.256], [3.98, 4.497, 8.415], [5.157, 0.792, 7.768], [2.309, 5.402, 10.361], [9.622, 0.778, 9.93], [3.012, 0.07, 11.123], [7.414, 4.981, 6.874], [9.232, 9.756, 10.337], [8.451, 9.364, 11.709], [9.068, 3.971, 18.963], [0.642, 10.04, 19.018], [7.512, 1.568, 20.399], [6.101, 5.406, 19.931], [9.814, 7.794, 20.594], [9.856, 3.719, 17.23], [5.244, 6.164, 16.854], [2.571, 8.007, 20.976], [5.881, 2.735, 21.013], [8.951, 0.172, 20.106], [2.367, 9.606, 24.61], [2.364, 7.687, 15.982], [2.365, 2.922, 23.085], [1.541, 9.233, 17.332], [5.864, 8.171, 23.091], [6.492, 6.645, 18.416], [4.115, 6.768, 22.605], [7.662, 2.481, 18.627], [9.366, 9.602, 24.615], [7.614, 9.29, 22.798], [2.364, 1.546, 24.557], [9.096, 2.814, 20.862], [1.313, 0.118, 15.992], [4.117, 0.257, 24.182], [3.28, 6.634, 17.388], [0.829, 1.005, 20.413], [2.365, 6.796, 24.56], [0.615, 9.289, 22.795], [0.618, 6.768, 22.604], [8.067, 5.487, 18.029], [0.615, 4.039, 22.792], [5.865, 2.923, 23.085], [7.616, 0.255, 24.183], [2.363, 4.354, 24.612], [7.614, 6.77, 22.604], [2.268, 2.697, 20.962], [4.114, 1.518, 22.601], [7.616, 5.506, 24.184], [0.618, 1.518, 22.599], [9.365, 2.922, 23.085], [0.235, 5.007, 19.612], [5.866, 4.351, 24.614], [5.488, 8.037, 21.004], [4.115, 5.506, 24.186], [7.616, 1.518, 22.6], [4.527, 6.189, 20.721], [0.616, 5.505, 24.183], [9.366, 6.793, 24.558], [9.236, 8.934, 19.099], [4.116, 4.04, 22.797], [4.406, 7.232, 19.003], [9.365, 8.172, 23.089], [3.405, 9.336, 18.08], [4.118, 9.292, 22.794], [9.365, 1.542, 24.554], [10.011, 8.526, 17.268], [2.366, 8.172, 23.088], [4.076, 9.219, 19.954], [0.616, 0.257, 24.181], [2.738, 5.341, 20.285], [2.039, 3.806, 19.071], [7.406, 8.363, 18.602], [5.865, 9.6, 24.619], [5.445, 0.291, 20.016], [9.366, 4.352, 24.612], [1.564, 7.249, 18.501], [4.169, 1.827, 20.417], [3.797, 2.883, 18.79], [1.048, 6.723, 20.356], [5.866, 1.54, 24.552], [7.616, 4.04, 22.795], [5.862, 6.791, 24.56], [0.278, 6.742, 8.411], [9.58, 8.81, 14.563], [2.752, 0.248, 20.466], [5.473, 2.801, 12.152], [9.634, 1.309, 16.726], [0.767, 9.943, 12.798], [2.385, 4.874, 17.33], [1.781, 1.767, 13.959], [3.739, 8.343, 13.826], [10.445, 5.911, 16.428], [0.658, 2.297, 18.97], [6.654, 4.871, 13.953], [7.112, 7.474, 13.192], [0.97, 4.871, 12.583], [6.173, 3.686, 16.312]]}, "structure_after_r2SCAN": {"cell_angstrom": [10.5, 10.5, 30.0], "elements": "Si Si O O O Si O Si Si O O Si O O Si O O O O O O Si O O Si Si Si Si O O O Si O O O O Si O Si O O O O O Si O O O Si O O Si O Si O O Si O O O Si O Si O O O O O Si O Si O Hf O Hf O O O O O O O O O Hf Hf Hf Hf O O O O O O O Hf Hf Hf O O O O O Hf Hf O O O O Hf O Hf O O O Hf O Hf Hf O Hf O O Hf O O O O Hf Hf Hf O Hf O O O O O Hf O Hf O O O Rb Rb O Ba Ba O O Ba Ba Ba O O O O Ba", "tags": "110100111011100001001011010000100110001000000011011111000101111100111011111111111121212121222112112221222221222212122122121212212121112121111222111111111111111", "positions_angstrom": [[10.409, 5.902, 12.167], [5.743, 7.561, 9.718], [6.332, 1.3, 5.381], [3.322, 6.37, 12.726], [5.314, 8.679, 8.588], [4.929, 1.329, 6.235], [2.589, 8.982, 11.099], [8.412, 4.59, 10.65], [1.024, 8.813, 11.58], [9.841, 3.925, 7.108], [9.784, 5.49, 10.676], [9.288, 2.357, 12.733], [3.302, 3.685, 12.2], [1.359, 10.039, 5.628], [8.41, 9.022, 7.575], [3.289, 8.158, 5.808], [5.456, 6.79, 6.604], [8.487, 3.388, 11.698], [3.045, 9.826, 7.82], [9.927, 9.384, 7.146], [4.582, 6.55, 10.146], [8.284, 3.799, 7.57], [1.891, 0.956, 10.246], [9.875, 2.662, 14.153], [10.483, 0.13, 6.273], [7.109, 8.758, 12.269], [7.74, 1.018, 6.155], [6.879, 6.454, 7.299], [4.402, 2.863, 6.315], [0.426, 1.409, 7.143], [0.146, 2.193, 11.766], [3.821, 6.833, 6.587], [3.861, 0.31, 5.544], [6.02, 1.709, 14.453], [8.052, 0.103, 15.254], [8.003, 7.577, 6.97], [0.567, 2.962, 7.534], [3.082, 6.84, 8.065], [0.47, 1.712, 10.274], [7.867, 2.301, 7.142], [8.279, 9.181, 9.167], [9.19, 0.723, 5.402], [6.716, 6.516, 8.918], [3.444, 5.372, 5.96], [4.472, 10.071, 8.594], [1.948, 3.514, 6.96], [8.089, 1.252, 12.807], [4.313, 0.119, 10.072], [2.856, 9.693, 6.19], [9.168, 5.86, 13.211], [7.274, 5.529, 11.344], [3.462, 5.788, 9.306], [6.172, 8.386, 11.007], [7.5, 5.819, 13.008], [8.104, 3.951, 9.161], [0.556, 2.949, 9.152], [3.469, 4.04, 6.91], [0.148, 8.827, 10.167], [7.447, 10.14, 6.937], [6.432, 9.883, 13.193], [7.164, 0.65, 14.088], [3.529, 0.595, 12.482], [2.642, 5.122, 12.062], [0.582, 7.364, 12.169], [3.98, 4.497, 8.415], [5.157, 0.792, 7.768], [2.316, 5.424, 10.351], [9.682, 0.734, 9.923], [3.023, 0.098, 11.082], [7.414, 4.981, 6.874], [9.299, 9.705, 10.316], [8.533, 9.268, 11.678], [9.615, 3.901, 18.689], [1.127, 9.998, 18.772], [8.037, 1.518, 20.159], [6.524, 5.327, 19.61], [10.343, 7.717, 20.316], [10.404, 3.618, 16.965], [5.737, 6.029, 16.643], [3.129, 7.926, 20.684], [6.404, 2.688, 20.722], [9.437, 0.108, 19.853], [2.907, 9.566, 24.33], [2.825, 7.626, 15.777], [2.904, 2.881, 22.804], [2.021, 9.193, 17.1], [6.404, 8.13, 22.81], [7.014, 6.577, 18.142], [4.655, 6.727, 22.324], [8.178, 2.414, 18.358], [9.906, 9.562, 24.334], [8.154, 9.249, 22.517], [2.904, 1.505, 24.276], [9.635, 2.766, 20.577], [1.74, 0.022, 15.692], [4.657, 0.216, 23.901], [3.79, 6.565, 17.141], [1.356, 0.959, 20.159], [2.905, 6.756, 24.279], [1.155, 9.249, 22.514], [1.158, 6.728, 22.323], [8.637, 5.454, 17.843], [1.155, 3.999, 22.511], [6.405, 2.882, 22.804], [8.156, 0.215, 23.902], [2.902, 4.314, 24.331], [8.153, 6.729, 22.323], [2.804, 2.667, 20.661], [4.654, 1.478, 22.32], [8.155, 5.465, 23.903], [1.157, 1.477, 22.318], [9.905, 2.881, 22.804], [0.79, 4.956, 19.289], [6.406, 4.31, 24.333], [6.025, 8.018, 20.71], [4.654, 5.465, 23.905], [8.156, 1.477, 22.32], [5.013, 6.209, 20.427], [1.156, 5.465, 23.902], [9.905, 6.752, 24.277], [9.729, 8.868, 18.862], [4.655, 4.0, 22.516], [4.937, 7.261, 18.696], [9.905, 8.131, 22.808], [3.887, 9.378, 17.799], [4.658, 9.252, 22.513], [9.905, 1.501, 24.273], [10.51, 8.45, 17.04], [2.906, 8.132, 22.807], [4.611, 9.199, 19.652], [1.156, 0.216, 23.9], [3.272, 5.29, 19.954], [2.548, 3.741, 18.795], [7.913, 8.313, 18.314], [6.404, 9.559, 24.338], [5.974, 0.272, 19.699], [9.906, 4.312, 24.331], [2.096, 7.212, 18.246], [4.695, 1.775, 20.162], [4.33, 2.779, 18.461], [1.582, 6.66, 20.099], [6.406, 1.5, 24.271], [8.156, 4.0, 22.514], [6.402, 6.751, 24.279], [0.295, 6.669, 8.385], [9.743, 8.737, 14.48], [3.272, 0.201, 20.211], [5.634, 2.911, 12.291], [9.957, 1.199, 16.57], [0.7, 10.002, 12.542], [2.918, 4.791, 17.048], [1.936, 1.951, 13.942], [3.893, 8.577, 13.724], [10.95, 5.869, 16.227], [1.178, 2.231, 18.7], [6.724, 4.771, 13.854], [7.174, 7.426, 13.185], [1.069, 4.902, 12.618], [6.19, 3.349, 16.626]]}, "run_times": ["melt and quench of 2 cells with the learned potential PET-MAD, 64 runs (159 atoms): 1,761 to 6,635 s each on 4 vCPUs (AMD EPYC, Intel Xeon).", "r²SCAN relaxation, 123 runs (159 atoms): 126 to 4,817 s each on 16 vCPUs (AMD EPYC, Intel Xeon).", "HSE06 single point, 4 runs (159 atoms): 655 to 1,001 s each on 16 vCPUs (Intel Xeon)."]}